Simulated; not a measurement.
{"formula": "CaSiN2", "space_group": "Pbca", "property": "the band gap in LAK, TASK, mTASK or HLE17, semilocal stand-ins for a hybrid", "method": {"name": "a meta-GGA made for gaps, starting from the crystal as relaxed in r²SCAN", "program": "VASP 6.6.1", "settings": {"functional": "TASK"}, "run_in": "TASK", "in_general": "Each meta-GGA is self-consistent on the ground state's structure and magnetic order, without spin–orbit coupling. Against measured gaps, our mean signed errors for s–p semiconductors and for insulators over 4.5 eV were: TASK +0.1 and −0.5 eV, mTASK +0.4 and +0.5, LAK −0.2 and −2.4, HLE17 −0.3 and −1.7, and r²SCAN −0.6 and −2.5. All were low for oxides with empty d shells, and TASK averaged −0.7 in oxides and fluorides. VASP gives the levels, and our own scripts find the band edges. Any check in GPAW calls Libxc through a wrapper of our own for LAK and HLE17, and makes some of its PAW files afresh."}, "structure": {"cell": {"a": 5.121, "b": 10.196, "c": 14.788}, "sites": [["Ca", "8c", 0.1521, 0.2257, 0.1875], ["Ca", "8c", 0.241, 0.509, 0.5651], ["Si", "8c", 0.1837, 0.23, 0.4373], ["Si", "8c", 0.2272, 0.5163, 0.812], ["N", "8c", 0.0949, 0.5232, 0.2156], ["N", "8c", 0.1486, 0.7231, 0.0354], ["N", "8c", 0.1953, 0.5732, 0.4091], ["N", "8c", 0.2234, 0.1799, 0.8382]], "relaxed_in": "r²SCAN", "starting_structure": "a measured one from the Crystallography Open Database"}, "values": {"band_gap_in_TASK_in_eV": 4.93, "excess_of_the_least_direct_gap_over_the_band_gap_in_TASK_in_eV": 0}, "notes_on_the_results": {"notes": ["Band gap in TASK, by VASP, on the structure that r²SCAN gave: 4.93 eV, direct, at Γ.", "Band gap in r²SCAN itself, by our DFT code in the ground state: 4.01 eV, direct, at Γ."]}, "run_times": {"this_calculation": ["VASP, TASK ground state and band-edge search (64 atoms, 16 k-points): 63 min on 16 vCPUs (Intel Xeon)."]}}